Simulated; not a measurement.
{"film": "amorphous In–Ga oxide (In:Ga = 1:1)", "defect": "one H in an oxygen vacancy", "series": "Single H atoms in oxygen vacancies in amorphous In–Ga oxide (In:Ga = 1:1), from site to site", "method": "Plane-wave PAW DFT in our DFT code, at the one k-point (¼, ¼, ¼) and at the film's own fixed lattice. r²SCAN found the structures, with the middle of a smooth cutoff at 330 eV in the searches and then at 540 eV. HSE06, DD-PBE0 and HISS are single points at those structures, at 510 eV. DD-PBE0 has 1/ε∞ = 0.275 of exact exchange, by the film's calculated ε∞, and HISS is a double range-separated hybrid. An even number of electrons was relaxed without spin, and then tested for a lower magnetic state in r²SCAN, but in the hybrids only at saddles with a narrow gap. \"HSE06, relaxed\" is no single point, but has each structure converged again in HSE06. At each charge DFT relaxed starting structures about the site, and for a full shell that stayed there a learned potential proposed more. The lowest form at the site was taken, which needn't be the lowest in the cell. Where hops were searched, it then settled, step by step, into any lower minimum that it reaches with its electrons kept, either over less than 0.2 eV or, if that minimum is no hop away, by a way no higher than its lowest hop. Values are for the settled form unless they say otherwise. Only forms with the H on metal were searched, and a hydroxyl beside trapped electrons may lie lower. Further electrons count as the defect's if a metal within 4.2 Å of the H has a good share of them, so their trap may be a new bond beside it. Some starts at −1 moved metals or an O by 1 to 3 Å to make room for one, and how fast such a form arises is unknown. The learned potential followed up only the first round of those starts, and only where that gave a new or lower form. A formation energy has the Fermi level at the conduction edge, counts O from ½O₂ and H from ½H₂ at rest, and has Kumagai and Oba's correction for a charge's images. A level (q/q′) is the Fermi level at which those charges tie. Levels are counted from the same method's conduction edge in the perfect cell, with its atoms at rest, so a negative one is in the gap and a positive one in the band. That edge is at Γ, from a 2×2×2 mesh. Electrons that spread over more than a quarter of the atoms are the band's, and give no value. Atoms' shares and charges, lengths and harmonic wavenumbers are r²SCAN's. A free energy adds the ideal gas and three modes for each atom that comes or goes, and no other change in the film's vibrations or edges. To see whether the glass itself had relaxed, each full shell's form was undone, with any missing O put back in the best of up to 25 holes. A form one hop away wasn't, and may include such a gain. It's the end of one of the lowest few hops, and others may end lower. In, Ga and Zn count as bonded to O within 2.65, 2.35 and 2.5 Å, and to H within 2.45, 2.2 and 2.25. A bond to O is broken or made if it passes that by 0.15 Å on both sides. Coordinates are in Å from the O, the vacant site, the H or the middle of two H.", "film's_making": "The film is modelled by 8 cubic, periodic and stoichiometric cells of 180 atoms, with no surface and no hydrogen of their own. A learned potential cooled each from a melt, at 10 K/ps from 1,900 to 700 K, at no pressure. r²SCAN relaxed the cells to zero pressure, though a cube keeps a shear stress of about 1 GPa, and aged them: it put a vacancy (neutral, and +2) or a proton at each O, or a hydride beside each metal atom, relaxed, undid that and relaxed again, and kept any form that was over 0.04 eV lower with no O–O or metal–metal bond. A wider search can still find lower ones. A sputtered or ALD film isn't made so, and its structure may differ.", "known_errors": "At 34 sites r²SCAN's search was repeated with twice the effort and another seed. Of their 60 forms, 49 kept their energy within 0.05 eV. Seven came out lower, by up to 0.4 eV (about 30% of r²SCAN's gap), and four higher, by up to 0.75. Forms in five compositions were relaxed again in cells eight times as large, in r²SCAN at the lower cutoff and with no new search. Some bare vacancies then gave their electrons to the band, and fell by 0.4 to 1.5 eV (30% of r²SCAN's gap or more), so the small cell can hold forms that a film wouldn't. They were all three neutral ones whose filled level lay within 0.3 eV of the conduction edge, three of 13 from there to 0.7, and seven of nine at +1 within 0.6, but none of 13 deeper forms. With electrons kept at the defect, 39 levels moved by 0.05 eV (root mean square; 4% of that gap), and 81 formation energies by 0.06, but 20 others, in which more than five atoms move over 0.5 Å, by 0.18 (15%). At the same structures, 16 r²SCAN levels differed in VASP by 0.04 eV, and 40 formation energies by 0.07 (root mean squares; 3 and 5% of the gap). From each method's conduction edge, 29 levels lay on average 0.57 eV higher in r²SCAN than in the RPA with G₀W₀'s edge, and 0.40 higher in HSE06 (19 and 14% of G₀W₀'s gap). DD-PBE0's and HISS's differed from the RPA's by 2 and 5% of it (root mean squares), though their gaps are 17% wider. Those tests were made before starts that rearrange the film were added at −1. With about twice the starts, that form's energy then stayed within 0.05 eV at 11 of 16 sites, fell at two, by up to 0.7 eV (about half of r²SCAN's gap), and rose at three, by up to 0.5. In cells eight times as large, 20 forms with two electrons trapped beside one H were relaxed again too. Five of the nine whose filled level lay over r²SCAN's conduction edge or within 0.3 eV of it gave them to the band, but none of 11 deeper ones. With their electrons kept, their levels moved by 0.05 eV (root mean square; 3% of r²SCAN's gap). ", "lab_check": "We found no measured thermodynamic level or formation energy of this defect in an amorphous film, so those and their trends with composition are unchecked. In crystalline ZnO, r²SCAN makes H on an O site a shallow donor, as is observed. Five of hydrogen's harmonic wavenumbers in crystalline ZnO and In₂O₃ were 5.3% from measured ones in r²SCAN (root mean square, with the stretches' anharmonicity taken out), which just misses our bar of 5%. This defect's two were 8% low and 5% high. HSE06's gap of amorphous InGaZnO₄ is 21% under measured ones, and DD-PBE0's and HISS's are 8 to 9% over.", "cell": {"atoms": "In36 Ga36 O108", "side_Å": 13.14, "film's_density_g/cm³": 6.02}, "site": "cell 1, site 124 (InGa2), an O that was chosen at random, apart from its cell's others", "that_O_in_the_perfect_film": {"its_metals_(and_how_many_O_each_has)": "Ga at 1.90 Å (4 O), Ga at 1.92 Å (5 O), In at 2.24 Å (6 O)", "Bader_charge_e": -1.3, "electron's_potential_energy_over_the_mean_at_O_eV": -0.16, "atoms_within_3.5_Å_xyz": "O 0.00 0.00 0.00; Ga -1.07 -1.39 -0.74; Ga -0.08 1.64 -0.99; In 1.94 -0.33 1.07; Ga -0.43 1.49 2.29; O -0.73 2.62 0.78; O 0.43 0.92 -2.69; O -2.20 -0.52 -1.91; O 1.38 1.69 2.07; O 0.03 -2.27 -2.01; O -0.58 -0.16 3.09; O 2.36 -2.20 0.05; O 1.40 2.79 -0.95; O -1.83 -2.70 0.38; O 3.23 0.57 -0.36; O -2.90 -0.66 1.70"}, "cell's_gap_eV": {"r²SCAN": 1.6, "HSE06": 2.63, "DD-PBE0": 3.58, "HISS": 3.61, "HSE06, relaxed": 2.66}, "calculated_static_permittivity_in_the_correction": 12.9, "charges": [{"charge": "+1", "starting_structures": "28", "hydrogen_is": "H on metal", "hydrogen": [{"nearest_O_Å": 2.689, "its_metals": "Ga at 1.67 Å (4 O), In at 2.13 Å (5 O)", "Bader_charge_e": -0.46}], "from_the_chosen_site_Å": 1.0, "film's_change": {"furthest_move": "O by 1.28 Å", "move_over_0.5_Å": "2 O and 1 Ga", "bonds_broken": "2 In–O", "bonds_made": "2 Ga–O"}, "atoms_within_3.5_Å_xyz": "H 0.00 0.00 0.00; Ga -1.40 -0.46 -0.78; In 1.97 0.40 0.71; O -1.69 1.16 -1.74; O -0.96 0.61 2.46; O 2.29 -1.41 -0.40; O -0.38 -1.36 -2.47; O -2.95 -0.01 0.37; Ga -0.58 2.32 1.83; O -2.05 -2.21 -0.23; O 1.74 -1.23 2.20; O 1.23 2.29 1.64; Ga -0.45 2.60 -1.73; O 3.08 1.36 -0.82; O -0.88 3.34 0.26", "H's_wavenumbers_cm⁻¹": [1502, 734, 637], "formation_energy_eV": {"r²SCAN": 3.29, "HSE06": 3.27, "DD-PBE0": 3.69, "HISS": 3.87, "HSE06, relaxed": 3.3}, "of_which_the_images'_correction_in_r²SCAN_eV": 0.08, "a_lower_form_one_hop_away": {"hop": "from H on metal to a hydroxyl", "barrier_in_r²SCAN_eV": 1.19, "formation_energy_eV": {"r²SCAN": 2.85, "HSE06": 2.69, "DD-PBE0": 3.13, "HISS": 3.44, "HSE06, relaxed": 2.74}}, "to_add_for_a_free_energy_eV": {"for its H, against 0.05 bar of H₂": {"100 °C": 0.29}, "note": "Those two gases can't be in equilibrium together. In H₂, water sets a far lower potential for O, which wasn't calculated."}}, {"charge": "0", "starting_structures": "11, of which 9 gave electrons to the conduction band", "hydrogen_is": "H on metal", "hydrogen": [{"nearest_O_Å": 2.49, "its_metals": "Ga at 1.64 Å (4 O), In at 2.14 Å (5 O)", "Bader_charge_e": -0.49}], "trapped_electrons": {"of_the_highest_filled_level": "In with 3 O has 34% (and gains 0.57 e), Ga with 4 O has 9% (and gains 0.17 e)", "closest_of_those_metals": "In–Ga at 3.05 Å, against 3.06 in the perfect film"}, "from_the_chosen_site_Å": 0.51, "film's_change": {"furthest_move": "O by 2.79 Å", "move_over_0.5_Å": "7 O, 3 In and 1 Ga", "bonds_broken": "7 In–O and 2 Ga–O", "bonds_made": "5 In–O and 2 Ga–O"}, "trapped_electrons'_Kohn–Sham_level_eV": {"r²SCAN": -1.0, "HSE06": -1.61, "DD-PBE0": -2.49, "HISS": -2.3, "HSE06, relaxed": -1.57}, "formation_energy_eV": {"r²SCAN": 5.02, "HSE06": 4.81, "DD-PBE0": 4.82, "HISS": 5.01, "HSE06, relaxed": 4.81}}, {"charge": "−1", "starting_structures": "72, of which 40 gave electrons to the conduction band, 3 trapped their charge elsewhere in the film and 2 went to another place or bonding", "hydrogen_is": "H on metal", "hydrogen": [{"nearest_O_Å": 2.478, "its_metals": "Ga at 1.64 Å (4 O), In at 2.09 Å (5 O)", "Bader_charge_e": -0.49}], "trapped_electrons": {"of_the_highest_filled_level": "In with 3 O has 24% (and gains 0.77 e), Ga with 4 O has 16% (and gains 0.45 e)", "closest_of_those_metals": "In–Ga at 2.65 Å, against 3.06 in the perfect film"}, "from_the_chosen_site_Å": 0.49, "film's_change": {"furthest_move": "O by 2.80 Å", "move_over_0.5_Å": "6 O, 2 In and 1 Ga", "bonds_broken": "7 In–O and 2 Ga–O", "bonds_made": "5 In–O and 2 Ga–O"}, "atoms_within_3.5_Å_xyz": "H 0.00 0.00 0.00; Ga -0.28 1.46 -0.69; In 1.45 -0.99 1.13; O -0.30 -2.28 0.92; Ga -1.83 -1.76 0.07; O 0.16 0.64 -2.46; O -1.09 2.06 1.03; O -2.06 -0.93 -1.56; O 1.17 0.82 2.39; O 2.87 0.18 -0.01; Ga -0.64 1.13 2.57; O 1.16 2.61 -0.68; In -0.13 -1.45 -2.65; O -1.97 2.39 -1.38; O -1.03 -0.58 3.20", "H's_wavenumbers_cm⁻¹": [1655, 851, 725], "trapped_electrons'_Kohn–Sham_level_eV": {"r²SCAN": -1.01, "HSE06": -1.67, "DD-PBE0": -2.54, "HISS": -2.32, "HSE06, relaxed": -1.74}, "formation_energy_eV": {"r²SCAN": 4.5, "HSE06": 4.04, "DD-PBE0": 3.64, "HISS": 3.81, "HSE06, relaxed": 4.0}, "of_which_the_images'_correction_in_r²SCAN_eV": 0.07, "to_add_for_a_free_energy_eV": {"note": "Those two gases can't be in equilibrium together. In H₂, water sets a far lower potential for O, which wasn't calculated."}}], "level_(+1/−1)_from_the_conduction_edge_eV": {"r²SCAN": 0.61, "HSE06": 0.38, "DD-PBE0": -0.02, "HISS": -0.03, "HSE06, relaxed": 0.35}, "that_level_with_the_lower_forms_one_hop_away_eV": {"r²SCAN": 0.83, "HSE06": 0.67, "DD-PBE0": 0.26, "HISS": 0.19, "HSE06, relaxed": 0.63}, "stable_charge_at_the_conduction_edge,_before_any_hop": {"r²SCAN": "+1", "HSE06": "+1", "DD-PBE0": "−1", "HISS": "−1", "HSE06, relaxed": "+1"}, "those_methods_agree_on_it": false, "repeats": [{"method": "r²SCAN in VASP 6.6.1, with its usual PAW potentials (In_d, Ga_d, Zn, O and H), at 600 eV and at the same k-point and structures. Where a filled level lies within 0.5 eV of the conduction edge, the lower of a singlet and a triplet is taken. A charged cell's PBEsol start warns of BRMIX, as it begins from neutral atoms. The gases, the alignment, the gap and the edge are VASP's own, the last two from a run at Γ alone.", "cell's_gap_eV": 1.59, "formation_energy_by_charge_eV": {"+1": 3.39, "−1": 4.6}, "level_(+1/−1)_from_the_conduction_edge_eV": 0.61}], "notes": ["In DD-PBE0 and HISS, the other charge is the stable one after that hop."], "note_on_the_runs": "A run of rough relaxations has up to four, with the time of all and the steps of the longest.", "run_times": ["rough r²SCAN relaxations of a search, in our DFT code, 19 runs (180 atoms): 84 to 764 s each on 8 vCPUs (AMD EPYC, Intel Xeon).", "relaxations with a learned potential, and not DFT, 2 runs (180 atoms): 8 s each on one shared H100.", "rough r²SCAN relaxations of a search, in our DFT code, 34 runs (180 atoms): 135 to 4,706 s each on 4 vCPUs (AMD EPYC, Intel Xeon).", "r²SCAN relaxation and single point, in our DFT code, 5 runs (180 atoms): 171 to 458 s each on 8 vCPUs (AMD EPYC).", "single points in HSE06, DD-PBE0, HISS, with the search for lower states, in our DFT code, 2 runs (180 atoms): 38 to 47 s each on one H200.", "HSE06 relaxation and single point, in our DFT code, 2 runs (180 atoms): 20 to 34 s each on one H200.", "r²SCAN force constants by finite differences, in our DFT code, 3 runs (180 atoms): 323 to 440 s each on 8 vCPUs (AMD EPYC, Intel Xeon).", "single points in HSE06, DD-PBE0, HISS, with the search for lower states, in our DFT code, 2 runs (180 atoms): 42 to 149 s each on one H100.", "HSE06 relaxation and single point, in our DFT code, 2 runs (180 atoms): 24 to 65 s each on one H100.", "the molecule O₂ in each method, in our DFT code (2 atoms): 256 s on 8 vCPUs (AMD EPYC).", "the molecule H₂ in each method, in our DFT code (2 atoms): 149 s on 8 vCPUs (AMD EPYC).", "rough r²SCAN relaxations of a search, in our DFT code (180 atoms): 9 s on one H200.", "r²SCAN relaxation and single point, in our DFT code (180 atoms): 14 s on one H200.", "single points in r²SCAN, HSE06, DD-PBE0, HISS, with the search for lower states, in our DFT code (180 atoms): 132 s on one H200.", "single points in HSE06, with the search for lower states, in our DFT code (180 atoms): 41 s on one H200."]}